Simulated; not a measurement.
{"fragment": "Mo(CO)5", "formula": "MoC5O5", "face": "Mo(111)", "about": "Part of a network of reactions for the thermal atomic layer deposition of Mo on itself. The slab was cut from the crystal at rev-vdW-DF2's lattice (a = 3.149 Å), and is 9.7 Å thick, with its lowest 50% of atoms held. In rev-vdW-DF2 its surface energy is 8% above that of the lowest face that was tried, (110). In rev-vdW-DF2's tests of this slab with Cl, CO and an adatom, a finer k-mesh than the energies' moved an energy of adsorption by up to 0.03 eV (1.5%), a wider cell (where the site was the same) by 0.010 eV (0.6%), and more held layers by 0.06 eV (3.7%), where the percentages are of those energies' mean size.", "method": "Plane-wave PAW DFT. rev-vdW-DF2 made the structures and vibrations, from starts that learned potentials proposed, and r²SCAN+rVV10, optB88-vdW and RPBE are single points on those structures. optB88-vdW is close kin to rev-vdW-DF2, so their agreement shows little, and RPBE has no dispersion, so it binds large fragments too weakly. A star marks what is adsorbed. Each fragment is alone in its cell on a clean face, where a film that grows is crowded and rough. Energies are electronic, with no zero-point energy unless they say so. The slab is Mo108, with its lowest 54 atoms held, in a cell of 1.55 nm² by 27.5 Å, with a dipole correction. Its k-mesh is 2×2 shifted for structures and 2×2 shifted for energies, which are extrapolated from a Gaussian smearing of 0.2 eV. Each energy had a search for lower electronic states. rev-vdW-DF2's also tested for a magnet, and the other methods have spin only where it found one. Free molecules and solids were relaxed in rev-vdW-DF2 too, in cells and meshes of their own, and each method has one cutoff for them and the slab. Atoms count as bonded within 1.22 times the sum of their covalent radii plus 0.1 Å, and hollows of different stacking aren't told apart. Wavenumbers are with the slab held still, so by the reduced mass the stretch of a bond to one of its atoms is too low, by up to about half where that atom is much the lighter.", "search": "The learned potential PET-MAD relaxed 112 starts, which were made by docking it at random sites. It then tried 96 changes to the lowest. Another learned potential relaxed 144 more starts. DFT relaxed 4 of the proposed structures.", "known_errors": ["Against 9 binding energies of H, O and small molecules on Ru, Rh and Ir, derived from measurements, the mean absolute error was 0.33 eV (29% of the mean size) in rev-vdW-DF2, 0.49 (43%) in r²SCAN+rVV10, 0.33 (29%) in optB88-vdW and 0.29 (25%) in RPBE. In rev-vdW-DF2, all of them were too strong. RPBE's error is mostly that of NH₃ and two alkanes, which it binds too weakly or not at all. In rev-vdW-DF2, 7 differences between them of over 0.2 eV (0.61 on average) were 25% off, and 100% had the right sign. So rev-vdW-DF2 missed our pass mark (0.2 eV and 25%, with differences under 50% off and 85% right in sign). Trends between faces are barely tested. No measured case had a halogen, a precursor or a large ligand, or was on Mo or a compound.", "In all 26 whole reactions that were checked against tabulated enthalpies (of metal halides, carbonyls and RuO₄), all four methods put the way from the gaseous precursor to the film too far uphill, by a mean 1.6 to 1.9 eV a molecule (47% to 57% of the mean size). Their spread doesn't show this error, and how it's shared among the steps is unknown.", "A random 75 early fragments were searched again, about three times as hard and from another seed. In rev-vdW-DF2 that found a state over 0.1 eV lower (3% of a mean formation energy) in 6 of them, by at most 0.8 eV. The larger ones among them had had about 50 to 65 starts on PET-MAD, where later ones have 112."], "first_starts_that_became_something_else_on_PET-MAD": {"Mo(CO)4* + CO*": 34, "Mo(CO)3* + 2 CO*": 14, "Mo(OCCO)(CO)3*": 3, "MoOC(CO)3* + CO*": 1, "others": 1}, "formation_energy_eV": {"reaction": "Mo(solid) + 5 CH4(g) + 5 H2O(g) → Mo(CO)5* + 15 H2(g)", "rev-vdW-DF2": 5.22, "r²SCAN+rVV10": 6.05, "optB88-vdW": 4.94, "RPBE": 7.98, "range": "3.04 eV, 50% of their mean size (1.11 eV without RPBE)", "signs": "agree"}, "in_rev-vdW-DF2": {"bonded": "Mo to 4 Mo; C to 2 Mo (×3); O to 2 Mo (×2); C to 3 Mo; O to 1 Mo (×2)", "bonds_to_the_slab_Å": {"Mo1–Mo(s)": [2.77, 2.77, 2.92, 3.46], "C4–Mo(s)": [2.15, 2.42], "O5–Mo(s)": [2.16, 2.2], "C6–Mo(s)": [2.01, 2.4, 2.69], "O7–Mo(s)": [2.27], "C8–Mo(s)": [2.15, 2.42], "O9–Mo(s)": [2.16, 2.21], "C10–Mo(s)": [2.01, 2.41], "O11–Mo(s)": [2.28]}, "own_bonds_Å": {"Mo1–C2": 2.02, "C2–O3": 1.16, "Mo1–C4": 1.98, "C4–O5": 1.32, "Mo1–C6": 2.54, "C6–O7": 1.25, "Mo1–C8": 1.98, "C8–O9": 1.32, "Mo1–C10": 2.55, "C10–O11": 1.25}, "bader_charge_e": -3.42, "bader_charges_e": {"Mo1": 1.12, "C2": 0.78, "O3": -1.09, "C4": -0.02, "O5": -1.14, "C6": 0.18, "O7": -1.14, "C8": -0.02, "O9": -1.13, "C10": 0.18, "O11": -1.14}, "work_function_eV": {"clean": 4.27, "with_it": 4.85}, "d_band_centre_of_the_bonded_atoms_when_clean_eV": -0.16, "largest_move_of_a_slab_atom_Å": 0.19, "wavenumbers_cm-1": "34 44 70 114 133 139 165 184 214 232 278 283 315 325 335 345 356 363 379 387 388 392 411 422 449 486 495 567 1125 1151 1416 1454 1941", "poses_and_their_eV_above_it_on_the_structures_mesh": [["Mo to 4 Mo; C to 2 Mo (×3); O to 2 Mo (×2); C to 3 Mo; O to 1 Mo (×2)", 0.0], ["Mo to 6 Mo; C to 2 Mo (×2); O to 2 Mo (×3); C to 3 Mo", 0.09], ["Mo to 4 Mo; C to 2 Mo; O to 2 Mo; C to 3 Mo (×2); O to 1 Mo (×2); C to 1 Mo", 0.27]], "structure_Å": "Mo1 0.00 0.00 1.76; C2 0.56 0.31 3.68; O3 0.97 0.54 4.73; C4 1.87 -0.45 1.28; O5 3.09 0.07 1.36; C6 -0.85 -2.27 1.00; O7 -1.84 -2.62 1.67; C8 0.55 1.85 1.28; O9 1.60 2.64 1.36; C10 -2.40 0.41 1.00; O11 -3.19 -0.28 1.67; Mo(s) 1.03 0.59 -1.49; Mo(s) -1.23 -0.71 -0.78; Mo(s) -1.29 1.86 0.16; Mo(s) 0.96 -2.05 0.16; Mo(s) 3.32 -0.72 -0.64; Mo(s) 3.24 1.87 0.10; Mo(s) -3.38 -1.95 0.14; Mo(s) 1.04 3.23 -0.64"}, "doubts": ["Some of these results are doubtful; see the notes after them."], "notes_on_the_results": {"doubts": ["In DFT 1 of its 4 starts didn't stay whole, and the lowest of those became Mo(CO)4* + CO*, so this minimum may be a high and short-lived one, whose energy is no guide to how strongly the face binds it."]}, "run_times": ["a search for a fragment's poses with the learned potential PET-MAD (119 atoms): 1,885 s on 16 vCPUs (Intel Xeon).", "relaxations with a learned potential, and not DFT (119 atoms): 46 s on one shared H100.", "rev-vdW-DF2 relaxation of a slab, 5 runs (108 to 119 atoms): 110 to 1,402 s each on 16 vCPUs (AMD EPYC, Intel Xeon).", "rev-vdW-DF2 single point on a slab, with a search for lower electronic states, 4 runs (108 to 119 atoms): 54 to 1,620 s each on 16 vCPUs (AMD EPYC, Intel Xeon).", "r²SCAN+rVV10 single point on a slab, with a search for lower electronic states, 2 runs (108 to 119 atoms): 330 to 1,018 s each on 16 vCPUs (Intel Xeon).", "optB88-vdW single point on a slab, with a search for lower electronic states, 2 runs (108 to 119 atoms): 64 to 193 s each on 16 vCPUs (AMD EPYC, Intel Xeon).", "RPBE single point on a slab, with a search for lower electronic states, 2 runs (108 to 119 atoms): 70 to 136 s each on 16 vCPUs (AMD EPYC, Intel Xeon).", "rev-vdW-DF2 force constants of an adsorbate by finite differences in the DFT code, 2 runs (119 atoms): 1,279 to 5,819 s each on 16 vCPUs (AMD EPYC, Intel Xeon)."]}